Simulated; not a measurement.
{"formula": "YB6", "space_group": "Pm-3m", "property": "sound speeds, the Debye temperature, and rough estimates of the thermal conductivity", "method": {"name": "Christoffel's equation for sound, starting from the crystal as relaxed in vdW-DF-cx", "program": "VASP 6.6.1", "run_in": "vdW-DF-cx", "by_quantity": ["Debye temperature, longitudinal speed of sound, transverse speed of sound: vdW-DF-cx, from the elastic constants"], "in_general": "The elastic constants, from strained cells in the ground state's own method, give the speeds and the Debye temperature. Cahill's model gives the conductivity of a glass, and Slack's formula a rough one for the crystal, with no scattering calculated and the anharmonicity guessed from Poisson's ratio. In our test on 51 measured crystals, with r²SCAN's elastic constants, Slack's was typically off by a factor of 2.6, either way. The ground state's own program gives the stresses. Our own scripts fit the elastic constants to them, and apply the published formulas."}, "structure": {"cell": {"a": 4.092}, "sites": [["Y", "1a", 0, 0, 0], ["B", "6f", 0.1984, 0.5, 0.5]], "relaxed_in": "vdW-DF-cx", "starting_structure": "a calculated one from the Materials Project"}, "values": {"longitudinal_sound_speed_of_a_polycrystal_in_km/s": 8.55, "shear_sound_speed_of_a_polycrystal_in_km/s": 4.46, "Debye_mean_of_the_sound_speeds_in_km/s": 4.42, "highest_sound_speed_in_any_direction_in_km/s": 11.1, "lowest_sound_speed_in_any_direction_in_km/s": 2.81, "acoustic_impedance_of_a_polycrystal_in_MRayl": 31.9, "Debye_temperature_from_the_elastic_constants_in_K": 615, "least_lattice_thermal_conductivity_at_300_K_by_Cahill's_model_in_W/(m_K)": 1.52, "lattice_thermal_conductivity_at_300_K_by_Slack's_formula_in_W/(m_K)": null}, "notes_on_the_results": {"notes": ["Sound, from the elastic constants by VASP's vdW-DF-cx: in a polycrystal 8.55 km/s lengthwise and 4.46 in shear, from a bulk modulus of 174 GPa, a shear modulus of 74.1 GPa and a density of 3.73 g/cm³. Its acoustic impedance is 31.9 MRayl.", "The three waves' speeds in km/s are 11.10, 2.81 and 2.81 along a. Over all directions they range from 2.81 to 11.10.", "Debye temperature: 615 K, from a mean speed of 4.42 km/s, which is over the single crystal's directions and weights the slowest waves most.", "Cahill's model gives 1.52 W/(m K) at 300 K for the conductivity that its lattice would have as a glass, which is roughly the least that it could have.", "In vdW-DF-cx it is a metal, whose electrons carry and scatter heat, so Slack's estimate is left out."]}, "run_times": {"this_calculation": ["The learned potential PET-OMat, finite-difference Hessian to precondition DFT's relaxation, 2 runs (7 atoms): 5 s each on 4 vCPUs (AMD EPYC).", "VASP, vdW-DF-cx relaxation in a fixed cell for the elastic constants, 2 runs (7 atoms, 17×17×17 k-mesh, 3 steps): 3.6 to 3.7 min each on 16 vCPUs.", "Together these used 2.0 vCPU-hours."]}}